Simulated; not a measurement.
{"formula": "Cs2LaPuO6", "space_group": "Fm-3m", "property": "refractive index and optical absorption", "method": {"name": "r²SCAN by independent particles, moved to HSE06's gap, without excitons, local fields, phonons or spin–orbit coupling", "program": "dft", "known_error": "We have no test on magnets, and in our tests on 54 other crystals with direct gaps over 1.2 eV, it missed the refractive index measured below the gap by 3% on average."}, "notes": ["Spin–orbit coupling, which is left out, splits a partly filled f shell, and may change the gap and this spectrum markedly.", "The onsets share the error of HSE06's gap. We have no test on such magnets, and in our tests on four magnetic dioxides of actinides HSE06 missed the measured gap by 0.3 eV on average.", "The remaining notes are on the crystal's structure and ground state.", "A partly filled 5f shell has several states in r²SCAN, and a calculation can end in one that is up to 0.1 eV per atom above the lowest, with another gap and another ranking of the magnetic orders.", "r²SCAN puts the filled 5f levels of plutonium too high and the empty ones too low, so the real gap may be much wider than r²SCAN's, as it was by 1.5 to 2 eV in our tests of three dioxides.", "With spin–orbit coupling a gap in r²SCAN is usually too narrow, so it needn't be nearer the real one than the gap without.", "r²SCAN can choose the wrong magnetic order, or give one to a crystal that really has none."], "caution": "Some of these results are doubtful; see the notes after them.", "structure": {"cell": {"a": 8.936}, "sites": [["Cs", "8c", 0.25, 0.25, 0.25], ["La", "4a", 0, 0, 0], ["Pu", "4b", 0.5, 0.5, 0.5], ["O", "24e", 0.2739, 0, 0]], "relaxed_in": "r²SCAN", "starting_structure": "a calculated one from the Alexandria database"}, "values": {"refractive_index_at_long_wavelengths": 2.17, "electronic_permittivity": 4.71, "refractive_index_at_589_nm": 2.29, "abbe_number": 11, "onset_of_direct_absorption_at_1_per_μm_eV": 3.24, "onset_above_band_gap_eV": 0.2, "onset_of_direct_absorption_at_10_per_μm_eV": 3.31, "direct_absorption_at_589_nm_per_μm": 0, "efficiency_of_an_ideal_solar_cell_0.5_μm_thick_by_direct_absorption_percent": 2.5}, "ground_state": {"method": "r²SCAN", "program": "dft", "energy_above_hull_meV_per_atom": 0, "magnetic_order": "antiferromagnetic"}, "notes_on_the_results": {"notes": ["Every transition is moved up by 1.09 eV, which makes the least direct gap 3.06 eV, as in HSE06. That is also its band gap, to within 0.02 eV.", "The transition across r²SCAN's least direct gap is forbidden or nearly so: its Kane energy 2|p|²/m is under 0.01 eV. The first transition at that point whose mean Kane energy is 1 eV or more lies 0.49 eV higher.", "The polarisations' onsets lie close together: their spread, from where one reaches 1 per μm to where all do, is 0.01 eV.", "Up to 10 eV, the mean ε₂, smoothed by 0.1 eV, has 5 peaks, of which the lowest in energy and the most prominent are 5.1 at 3.6 eV, 7.2 at 5.8 eV, 5.9 at 6.8 eV and 4.4 at 8.1 eV.", "Sunlight (AM1.5G) offers 1.7 mA/cm² above the band gap of 3.04 eV, of which a film 500 nm thick on a mirror, with no reflection at its front, absorbs 1.0. With only the radiative loss of a perfect absorber with that gap, a film's efficiency would be 2.5%.", "In a magnet one shift for all transitions is crude, and those within an ion's own shell, which colour many such crystals, are missing. With Pu, spin–orbit coupling could lower the edge by anything from almost nothing to about 1.2 eV, and no value from this spectrum is corrected for that. If p, d or f levels of Pu form a band edge, spin–orbit coupling mixes them, which can brighten a weak or forbidden transition, though not one that parity forbids. r²SCAN misplaces the f levels of La and Pu, so the transitions from or to them are unreliable.", "The order of its spins splits polarisations that the given structure makes alike, so the spread of the onsets is unsure, and the birefringence may owe something to that order.", "The remaining notes are on the crystal's structure and ground state.", "The ground state's moments on plutonium are the spins alone, without the orbital moments that spin–orbit coupling brings. The real moments on plutonium, and their order, may be quite different, or they may vanish."]}, "run_times": {"this_property": ["HSE06 single point with band energies, 2 runs (20 atoms, 25 k-points, bands at 4 k-points, spin-polarised): 3.2 to 4.0 min each on 16 vCPUs (AMD EPYC).", "PBEsol+U single point, 2 runs (20 atoms, 16 k-points, spin-polarised): 11 to 15 s each on 4 vCPUs (Intel Xeon).", "PBEsol+U search for the lowest filling of the orbitals (20 atoms, 16 k-points, spin-polarised, light settings): 47 s on 4 vCPUs (Intel Xeon).", "r²SCAN single point with independent-particle optics, 2 runs (20 atoms, 108 k-points, spin-polarised): 72 s (1 k-point for the optics, 79 empty bands) and 5.1 min (119 empty bands, k·p interpolation between the k-points) on 16 vCPUs.", "Together these used 3.7 vCPU-hours."]}}